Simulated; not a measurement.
{"formula": "Eu4Ir8As7", "space_group": "P2_1/m", "property": "magnetic ground state among collinear orders", "method": {"name": "r²SCAN", "program": "dft", "known_error": "On compounds whose moments are Eu's in our tests, it told rightly whether a magnet has a net moment or is an antiferromagnet in 40 of 65, gave a net moment to 25 of the 51 antiferromagnets, and gave moments to all 6 that have no magnetic order. Its competing phases and elements may have used any of our builds. Put on one zero, their energies agreed within 0.13 meV per atom in nine of ten, but about one magnetic run in fifty ended in another state."}, "notes": ["The moments are spins alone, and a site's is that within a sphere whose radius is about 0.4 of its atom's shortest bond.", "A label such as Eu1 counts that element's sites, in the structure's order.", "The values with spin–orbit coupling rest on a further run, with no atom moved and the spins started along c. All the others leave it out.", "r²SCAN puts Eu's filled 4f levels too high, which narrows the gap of a compound of divalent Eu or closes it, and its volume can be 5% too small. It also binds trivalent Eu too weakly, by about 0.6 eV for each Eu atom beyond its usual error, in our test against measurement.", "r²SCAN can choose the wrong magnetic order in a metal."], "caution": "Some of these results are doubtful; see the notes after them.", "values": {"magnetic_order": "antiferromagnetic", "kind_of_order_is_decided_in_this_method": false, "net_moment_μB_per_formula_unit": 0.0, "site_moments_μB": {"Eu1": [6.66, -6.66], "Eu2": [6.7, -6.7], "Eu3": [6.68, -6.68], "Eu4": [6.71, -6.71], "Ir2": [0.1, -0.1]}, "with_spin_orbit": {"sizes_of_spin_moments_μB": {"Eu": 6.65}}, "without_it_on_the_same_k_points": {"sizes_of_spin_moments_μB": {"Eu": 6.69}}, "list_of_orders": [{"order": "spins opposed in none of the Eu1–Eu1 pairs at 4.11 Å, all of the Eu1–Eu4 pairs at 4.19 Å, all of the Eu2–Eu3 pairs at 4.89 Å and all of the Eu2–Eu4 pairs at 5.15 Å", "energy_meV_per_magnetic_atom": -5.5}, {"order": "the ground state's order (spins opposed in none of the Eu1–Eu1 pairs at 4.11 Å, none of the Eu1–Eu4 pairs at 4.19 Å, all of the Eu2–Eu3 pairs at 4.89 Å and all of the Eu2–Eu4 pairs at 5.15 Å)", "energy_meV_per_magnetic_atom": -5.3}, {"order": "spins opposed in none of the Eu1–Eu1 pairs at 4.11 Å, none of the Eu1–Eu4 pairs at 4.19 Å, half of the Eu2–Eu3 pairs at 4.89 Å and half of the Eu2–Eu4 pairs at 5.15 Å", "energy_meV_per_magnetic_atom": -4.5}, {"order": "spins opposed in all of the Eu1–Eu1 pairs at 4.11 Å, all of the Eu1–Eu4 pairs at 4.19 Å, all of the Eu2–Eu3 pairs at 4.89 Å and none of the Eu2–Eu4 pairs at 5.15 Å", "energy_meV_per_magnetic_atom": -2.9}, {"order": "parallel spins", "energy_meV_per_magnetic_atom": 0}]}, "structure": {"cell": {"a": 13.079, "b": 4.112, "c": 13.594, "beta": 98.45}, "sites": [["Eu", "2e", 0.0141, 0.25, 0.2091], ["Eu", "2e", 0.6022, 0.25, 0.706], ["Eu", "2e", 0.7131, 0.25, 0.0653], ["Eu", "2e", 0.7856, 0.25, 0.3956], ["Ir", "2e", 0.0533, 0.25, 0.4512], ["Ir", "2e", 0.1642, 0.25, 0.7716], ["Ir", "2e", 0.2219, 0.25, 0.1014], ["Ir", "2e", 0.4205, 0.25, 0.5019], ["Ir", "2e", 0.4858, 0.25, 0.9266], ["Ir", "2e", 0.5562, 0.25, 0.2204], ["Ir", "2e", 0.8429, 0.25, 0.6379], ["Ir", "2e", 0.9252, 0.25, 0.9715], ["As", "2e", 0.0303, 0.25, 0.6272], ["As", "2e", 0.1089, 0.25, 0.9371], ["As", "2e", 0.2436, 0.25, 0.4193], ["As", "2e", 0.3478, 0.25, 0.7794], ["As", "2e", 0.4055, 0.25, 0.0864], ["As", "2e", 0.5585, 0.25, 0.3998], ["As", "2e", 0.811, 0.25, 0.8107]], "relaxed_in": "r²SCAN", "starting_structure": "a calculated one from the Materials Project"}, "ground_state": {"method": "r²SCAN", "program": "dft", "energy_above_hull_meV_per_atom": 0}, "notes_on_the_results": {"notes": ["By their coarse meshes of k-points, the list's energies can be several meV off.", "The magnetic order is undecided, since the lowest states are too close to rank with confidence. One of them has a net moment of 6.9 μB per formula unit, and the values are for another. Spins are parallel out to 4.45 Å, and opposed in all of the Eu2–Eu3 pairs at 4.89 Å and in all of the Eu2–Eu4 pairs at 5.15 Å.", "This is the lowest state found from 46 collinear starts. The list's distances and energies, per Eu, are from rougher runs with fewer k-points, on the structure relaxed from parallel spins. With the full k-points, and relaxed only where that promised a gain, this state lies 5.6 meV per Eu below parallel spins. Relaxing this order promised next to no gain, so its structure is the one to which the parallel start relaxed. The order that is lowest in the list ends 0.5 meV per Eu above this one. The list leaves out further states, from −4.0 up.", "Spin–orbit coupling takes the ground state's density of states at the Fermi level from 0.60 to 0.77 per eV per atom. So large a change may come from a sharp peak, and is then unreliable."]}}